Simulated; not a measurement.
{"formula": "Fe2TeSe", "space_group": "P4mm", "property": "orbital make-up of the electronic states", "method": {"name": "r²SCAN+rVV10, with Löwdin's projections of the states", "program": "our DFT code", "known_error": "In our tests on 61 crystals, our DFT code and VASP agreed within 0.05 eV on a centre and 1 point on a share nine times in ten, but another choice of orbitals often changes a share by 10 to 60% of itself, and typically moves a centre by 0.1 eV, or by 0.3 for an early metal's d and 0.7 for a metal's p."}, "notes": ["Our DFT code projects the states on free atoms' orbitals, made orthogonal by Löwdin's method, and our own script averages over energy, so counts and shares are approximate.", "A shell's centre is the mean energy of the middle 80% of its filled states, over all its element's atoms, and its marks are the means around their 10% and 90% points. Its count includes its share of the bonds, so a formally empty shell has one too.", "Energies are from the valence-band top, and states are counted down to −12 eV, or −17 for Te 5s, Te 5p and Se 4p. A shell may have gaps between its marks, so its centre is a mean and needn't be a level. Weight in a distant band can pull a mark far out, and the centre too.", "The shares of the highest filled and the lowest empty state are means over any states that are degenerate with them. Those within 0.3 eV can differ, since a flatter band nearby can outweigh that state.", "The rest of the states lies in shells that aren't named, such as most elements' outer s, or in no orbital, as between the atoms. Most metals' empty p shells aren't projected on, so their neighbours' counts and shares take in part of that weight.", "These states are calculated without spin–orbit coupling, which would split Se 4p and Te 5p, and could mix or swap the make-up of the band edges.", "The remaining notes are on the crystal's structure and ground state.", "In square sheets of Fe in tetrahedra, r²SCAN gives moments that are too large, and often a gap. Real crystals with such sheets are mostly metals, with smaller moments or, as in FeSe and LiFeAs, no magnetic order.", "r²SCAN+rVV10 can choose the wrong magnetic order, or give one to a crystal that really has none."], "values": {"filled_shells": {"Fe 3d": {"electrons_per_atom": 6.6, "centre_eV": -3.42, "lower_mark_eV": -5.3, "upper_mark_eV": -1.2}, "Te 5s": {"electrons_per_atom": 1.9, "centre_eV": -11.59, "lower_mark_eV": -12.2, "upper_mark_eV": -7.2}, "Te 5p": {"electrons_per_atom": 4.5, "centre_eV": -3.12, "lower_mark_eV": -5.4, "upper_mark_eV": -0.9}, "Se 4p": {"electrons_per_atom": 4.7, "centre_eV": -4.08, "lower_mark_eV": -5.8, "upper_mark_eV": -1.7}}, "shares_within_0.3_eV_of_the_valence_band_top_percent": {"Te 5p": 51, "Fe 3d": 41, "Se 4p": 3, "the rest": 4}, "shares_within_0.3_eV_of_the_conduction_band_bottom_percent": {"Fe 3d": 82, "Se 4p": 6, "Te 5p": 5, "the rest": 7}, "shares_of_the_highest_filled_state_percent": {"Te 5p": 49, "Fe 3d": 47, "Se 4p": 2, "the rest": 3}, "shares_of_the_lowest_empty_state_percent": {"Fe 3d": 72, "Se 4p": 11, "Te 5p": 4, "Te 5s": 2, "the rest": 11}}, "structure": {"cell": {"a": 5.469, "c": 6.096}, "sites": [["Fe", "4d", 0.2671, 0.2671, 0.6122], ["Te", "1a", 0, 0, 0.3409], ["Te", "1b", 0.5, 0.5, 0.2918], ["Se", "2c", 0.5, 0, 0.8534]], "relaxed_in": "r²SCAN+rVV10", "starting_structure": "a calculated one from the Alexandria database"}, "ground_state": {"method": "r²SCAN+rVV10", "program": "our DFT code", "energy_above_hull_meV_per_atom": 0, "magnetic_order": "antiferromagnetic"}, "notes_on_the_results": {"notes": ["The remaining notes are on the crystal's structure and ground state.", "The crystal's relaxation began in space group P4mm with 4 atoms in the primitive cell, and didn't keep that symmetry."]}, "run_times": {"this_property": ["Our DFT code, r²SCAN+rVV10 single point with density of states (16 atoms, 150 k-points, 441-point k-mesh for the density of states, spin-polarised): 60 s on 16 vCPUs (AMD EPYC)."]}}